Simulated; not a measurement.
{"series": "Exchange of hydroxide, oxide or water for HF, to give M(VI) with 2 × fluoride, at a net charge of −1", "what_changes": "the element M", "about": "These values are gathered from the members' own records, and the series may have further members that aren't given here. A pair of members is compared in the methods that have both. The methods disagree on it if two put it in opposite orders, each by more than any stated margin, and it's otherwise too close to tell if one is within that margin. Signs are counted likewise. A percentage is null where the mean size is within the margin. Agreement between methods doesn't show that they're right.", "quantities": [{"quantity": "log₁₀ K of exchange, with 12 outer waters", "methods_and_checks": ["Single points in def2-TZVPD and SMD water, with any CCSD(T) in a local approximation (DLPNO) and near its basis limit, on B3LYP-D4's structures and vibrations of the lowest forms that a learned potential proposed, at 25 °C. Any CCSD(T) has ωB97M-V's outer waters. All methods share their arrangements, which scatter by about 6 kJ/mol a solute, so small differences between members may be chance. We found too few measured constants of this sort to check it. As a rough guide, this is the check of our binding constants. Against 553 binding constants that were measured, or follow from measured constants, ωB97M-V's values with 12 outer waters were 2.5 powers of ten off on average (50% of their mean size), with a mean error of +1.8.", {"for": ["Cr", "W"], "about": "The local approximation can err more for a metal's oxo ions than for other species. On seven such reactions it was within 0.04 eV of canonical CCSD(T) for four, and off by 1.0, 2.2 and 2.3 powers of ten for the rest, the last being for HMnO₄'s pKa with no outer waters, which it puts at −2.0 against the canonical −4.3 (about 50% off)."}], "members": [{"member": "Cr", "note": "[CrO₃F]⁻ + HF ⇌ [CrO₂F₂(OH)]⁻. Its record lists a doubt.", "ωB97M-V": -12.1, "PBE0-D3(BJ)": -14.3, "r²SCAN-D4": -11.8, "CCSD(T)": -13.9}, {"member": "Mo", "note": "[MoO₃F(H₂O)₂]⁻ + HF ⇌ [MoO₂F₂(OH)(H₂O)]⁻ + H₂O.", "ωB97M-V": 1.4, "PBE0-D3(BJ)": -0.4, "r²SCAN-D4": -1.2}, {"member": "Te", "note": "[TeOF(OH)₄]⁻ + HF ⇌ [TeOF₂(OH)₃]⁻ + H₂O.", "ωB97M-V": -0.2, "PBE0-D3(BJ)": -2.0, "r²SCAN-D4": -2.0, "CCSD(T)": -1.0}, {"member": "W", "note": "[WO₂F(OH)₂(H₂O)]⁻ + HF ⇌ [WO₂F₂(OH)(H₂O)]⁻ + H₂O.", "ωB97M-V": 3.8, "PBE0-D3(BJ)": 2.1, "r²SCAN-D4": 1.0, "CCSD(T)": 3.2}], "agreement": {"margin": 0.5, "all methods": {"on_each_member's_sign": {"agree": 2, "disagree": 1, "too_close_to_tell": 1}, "on_each_pair's_order": {"agree": 6, "disagree": 0}}, "PBE0-D3(BJ) against ωB97M-V": {"on_each_member's_sign": {"agree": 2, "disagree": 0, "too_close_to_tell": 2}, "on_each_pair's_order": {"agree": 6, "disagree": 0}, "mean_difference": -1.88, "mean_absolute_difference_as_percent_of_the_mean_size": 42.9, "mean_absolute_difference_in_changes_between_members_as_percent_of_their_mean_size": 3.0}, "r²SCAN-D4 against ωB97M-V": {"on_each_member's_sign": {"agree": 2, "disagree": 1, "too_close_to_tell": 1}, "on_each_pair's_order": {"agree": 6, "disagree": 0}, "mean_difference": -1.73, "mean_absolute_difference_as_percent_of_the_mean_size": 42.9, "mean_absolute_difference_in_changes_between_members_as_percent_of_their_mean_size": 20.5}, "CCSD(T) against ωB97M-V": {"on_each_member's_sign": {"agree": 2, "disagree": 0, "too_close_to_tell": 1}, "on_each_pair's_order": {"agree": 3, "disagree": 0}, "mean_difference": -1.07, "mean_absolute_difference_as_percent_of_the_mean_size": 19.9, "mean_absolute_difference_in_changes_between_members_as_percent_of_their_mean_size": 7.5}}}, {"quantity": "log₁₀ K of exchange, with no outer waters", "methods_and_checks": ["Single points in def2-TZVPD and SMD water, with any CCSD(T) in a local approximation (DLPNO) and near its basis limit, on B3LYP-D4's structures and vibrations of the lowest forms that a learned potential proposed, at 25 °C. Each species' form was chosen by ωB97M-V, allowing for outer waters, and so needn't be its lowest without them, or in another method. We found too few measured constants of this sort to check it. As a rough guide, this is the check of our binding constants. Against 553 binding constants that were measured, or follow from measured constants, ωB97M-V's values with no outer waters were 9.3 powers of ten off on average (185% of their mean size), with a mean error of +9.3.", {"for": ["Cr", "Mo", "W"], "about": "The local approximation can err more for a metal's oxo ions than for other species. On seven such reactions it was within 0.04 eV of canonical CCSD(T) for four, and off by 1.0, 2.2 and 2.3 powers of ten for the rest, the last being for HMnO₄'s pKa with no outer waters, which it puts at −2.0 against the canonical −4.3 (about 50% off)."}], "members": [{"member": "Cr", "note": "[CrO₃F]⁻ + HF ⇌ [CrO₂F₂(OH)]⁻. Its record lists a doubt.", "ωB97M-V": -11.5, "PBE0-D3(BJ)": -12.6, "r²SCAN-D4": -9.9, "LC-ωPBE-D3(BJ)": -11.8, "CCSD(T)": -13.3}, {"member": "Mo", "note": "[MoO₃F(H₂O)]⁻ + HF ⇌ [MoO₂F₂(OH)]⁻ + H₂O.", "ωB97M-V": 5.8, "PBE0-D3(BJ)": 5.1, "r²SCAN-D4": 6.0, "LC-ωPBE-D3(BJ)": 6.6}, {"member": "Te", "note": "[TeOF(OH)₄]⁻ + HF ⇌ [TeOF₂(OH)₃]⁻ + H₂O.", "ωB97M-V": 4.9, "PBE0-D3(BJ)": 4.7, "r²SCAN-D4": 5.3, "LC-ωPBE-D3(BJ)": 5.1, "CCSD(T)": 4.1}, {"member": "W", "note": "[WO₂F(OH)₂(H₂O)]⁻ + HF ⇌ [WO₂F₂(OH)(H₂O)]⁻ + H₂O.", "ωB97M-V": 8.3, "PBE0-D3(BJ)": 7.9, "r²SCAN-D4": 8.6, "LC-ωPBE-D3(BJ)": 8.6, "CCSD(T)": 7.7}]}, {"quantity": "the product's shortest bond from the centre to that ligand, in Å", "methods_and_checks": ["B3LYP-D4 in C-PCM water, with no outer waters. Each species' form was chosen by ωB97M-V, allowing for outer waters, and so needn't be its lowest without them, or in another method."], "members": [{"member": "Cr", "note": "In [CrO₂F₂(OH)]⁻.", "B3LYP-D4": 1.832}, {"member": "Mo", "note": "In [MoO₂F₂(OH)]⁻.", "B3LYP-D4": 1.954}, {"member": "Te", "note": "In [TeOF₂(OH)₃]⁻.", "B3LYP-D4": 1.991}, {"member": "W", "note": "In [WO₂F₂(OH)(H₂O)]⁻.", "B3LYP-D4": 1.952}]}]}